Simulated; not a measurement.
{"formula": "Ta3Nb4", "space_group": "I4/mmm", "property": "relaxed structure and formation energy", "method": {"name": "r²SCAN", "program": "dft", "known_error": "On alloys and other crystals with few anions or none in our tests, it missed measured formation enthalpies by 0.05 eV per atom and volumes by 1.5% on average. Its competing phases and elements may have used one too. Put on one zero, their energies agreed within 0.13 meV per atom in nine of ten, but about one magnetic run in fifty ended in another state."}, "notes": ["A learned potential took the relaxation's first steps, and DFT finished it. No distortion of lower symmetry was looked for, except any that an order of spins or orbitals brings, so the crystal may be unstable against one.", "The values with spin–orbit coupling rest on a further run, with no atom moved. All the others leave it out.", "The hull is built from a list of measured and predicted phases of these elements, in the same method. Most of those were relaxed by a learned potential and then loosely by DFT, which in a few left the potential's cell as it was.", "In our tests the cohesive energies of 22 transition metals missed by 0.4 eV per atom on average, and a compound carries its elements' errors in proportion.", "The states at the Fermi level are averaged over about 0.1 eV.", "A label such as Ta1 counts that element's sites, in the structure's order.", "The formation energy is relative to bcc Ta and bcc Nb.", "Our list of phases has no other structure of this formula, so none was compared."], "values": {"formation_energy_eV_per_atom": 0.003, "energy_above_hull_meV_per_atom": 8, "cohesive_energy_eV_per_atom": 7.08, "band_gap_eV": 0.0, "states_at_fermi_level_per_eV_per_atom": 1.3, "unenhanced_sommerfeld_coefficient_mJ_per_K2_per_mol_of_atoms": 3.07, "density_g_per_cm3": 12.03, "volume_Å3_per_atom": 18.03, "magnetic_order": "none", "formation_energy_with_spin_orbit_eV_per_atom": 0.0, "band_gap_with_spin_orbit_eV": 0.0, "states_at_fermi_level_with_spin_orbit_per_eV_per_atom": 1.32, "dimensions_of_bonding": 3, "is_polar": false, "nearest_neighbours_Å": {"Nb–Nb": 2.85, "Ta–Nb": 2.86}, "neighbours": {"Ta1": "8 Nb at 2.86 Å and 6 Ta at 3.30 Å", "Ta2": "9 Nb (4 at 2.86, 4 at 2.87 and 1 at 3.30 Å) and 5 Ta at 3.30 Å", "Nb1": "9 Nb (4 at 2.85, 4 at 3.30 and 1 at 3.31 Å) and 5 Ta (4 at 2.87 and 1 at 3.30 Å)", "Nb2": "8 Ta at 2.86 Å and 6 Nb (4 at 3.30 and 2 at 3.31 Å)"}, "lowest_mixture_of_other_formulas": [{"formula": "Ta2Nb3", "space_group": "C2/m", "share_of_atoms": 0.952, "formation_energy_eV_per_atom": -0.005, "structure_is_by_analogy": true}, {"formula": "Ta", "space_group": "P-42_1m", "share_of_atoms": 0.048, "formation_energy_eV_per_atom": -0.01, "lies_below_the_elements_reference": true, "structure_is_from": "the Materials Project"}], "energy_above_that_mixture_meV_per_atom": 8}, "structure": {"cell": {"a": 3.302, "c": 23.139}, "sites": [["Ta", "2a", 0, 0, 0], ["Ta", "4e", 0, 0, 0.1428], ["Nb", "4e", 0, 0, 0.2853], ["Nb", "4e", 0, 0, 0.4286]], "relaxed_in": "r²SCAN", "before_relaxation": {"source": "a guess, made by putting other elements into another crystal's structure, and relaxing or resizing it with learned potentials", "space_group": "I4/mmm", "cell": {"a": 3.31, "c": 23.288}, "sites": [["Ta", "2a", 0, 0, 0], ["Ta", "4e", 0, 0, 0.1429], ["Nb", "4e", 0, 0, 0.2856], ["Nb", "4e", 0, 0, 0.4286]]}}, "notes_on_the_results": {"notes": ["The relaxed crystal is itself among the listed phases, one built by analogy with a form of Ta₃Mo₄.", "No lower state came from starting with parallel or opposed spins."]}, "run_times": {"relaxation_and_ground_state": ["The learned potential PET-MAD, first guess at the structure, which DFT may not use (7 atoms): 11 s on 4 vCPUs (AMD EPYC).", "r²SCAN single point, 19 runs: from 7 s (7 atoms, 256 k-points, light settings) to 31 s (14 atoms, 128 k-points, spin-polarised, light settings) on 4 vCPUs (AMD EPYC), summing to 4.0 min.", "r²SCAN relaxation (7 atoms, 288 k-points, 5 steps): 12 s on 4 vCPUs (AMD EPYC).", "r²SCAN relaxation (7 atoms, 675 k-points, 5 steps): 10 s on 16 vCPUs (AMD EPYC).", "r²SCAN single point with band energies (7 atoms, 400 k-points, bands at 157 k-points): 16 s on 4 vCPUs (AMD EPYC).", "r²SCAN single point with density of states (7 atoms, 144 k-points, 1,152-point k-mesh for the density of states): 10 s on 4 vCPUs (AMD EPYC).", "r²SCAN+SOC single point with density of states (7 atoms, 144 k-points, 1,152-point k-mesh for the density of states): 12 s on 16 vCPUs (AMD EPYC).", "Together these used 25 vCPU-minutes."]}}